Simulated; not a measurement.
{"formula": "NbSeF9", "space_group": "R3", "property": "Bader charges", "method": {"name": "r²SCAN+rVV10, with Bader's analysis of the density", "program": "our DFT code", "known_error": "In our tests on over 100 crystals, our DFT code's and VASP's mean charges of an element differed by 0.01 e in the median, and by about 0.3 e at most, in perchlorates, where our DFT code's match a calculation with all the electrons."}, "notes": ["Sites are numbered by element in the order of the structure's list, and are given only where an element's atoms differ by 0.05 e or more.", "A Bader charge is not an oxidation state: in a salt it's usually smaller, and in an alloy it also counts how the atoms share the space.", "Our own script averages the atoms' charges, and gives any maximum of the density on a bond between two like atoms of a non-metal or metalloid to those atoms.", "The remaining notes are on the crystal's structure and ground state.", "In a crystal of molecules, the gap in r²SCAN+rVV10 was typically 35 to 45% narrower than by G₀W₀ in our tests."], "structure": {"cell": {"a": 12.515, "c": 14.31}, "sites": [["Nb", "3a", 0, 0, 0], ["Nb", "9b", 0.0275, 0.6297, 0.0375], ["Se", "3a", 0, 0, 0.5333], ["Se", "9b", 0.0858, 0.388, 0.8589], ["F", "9b", 0.0189, 0.8846, 0.9319], ["F", "9b", 0.0212, 0.7446, 0.1168], ["F", "9b", 0.0262, 0.8564, 0.4462], ["F", "9b", 0.0466, 0.7592, 0.6234], ["F", "9b", 0.0487, 0.48, 0.4561], ["F", "9b", 0.0567, 0.3743, 0.5987], ["F", "9b", 0.0548, 0.5192, 0.9563], ["F", "9b", 0.0792, 0.3624, 0.1258], ["F", "9b", 0.1215, 0.0181, 0.5986], ["F", "9b", 0.1299, 0.0139, 0.0842], ["F", "9b", 0.1568, 0.763, 0.9641], ["F", "9b", 0.1747, 0.7596, 0.4389]], "relaxed_in": "r²SCAN+rVV10", "starting_structure": "a calculated one from the Materials Project"}, "values": {"mean_charges_e": {"Nb": 3.16, "Se": 2.54, "F": -0.63}, "charges_of_unlike_sites_e": {"F1": -0.62, "F2": -0.63, "F3": -0.7, "F4": -0.62, "F5": -0.58, "F6": -0.58, "F7": -0.7, "F8": -0.59, "F9": -0.58, "F10": -0.7, "F11": -0.69, "F12": -0.61}, "mean_basin_volumes_Å3": {"Nb": 8.5, "Se": 11.1, "F": 15.0}}, "ground_state": {"method": "r²SCAN+rVV10", "program": "our DFT code", "energy_above_hull_meV_per_atom": 0, "magnetic_order": "none"}, "notes_on_the_results": {"notes": ["The basins leave out 4% of the cell, where the density is under 0.001 electrons per bohr³."]}, "run_times": {"this_property": ["Our DFT code, r²SCAN+rVV10 single point with Bader charges (44 atoms, 81 k-points): 30 s on 16 vCPUs (Intel Xeon)."]}}